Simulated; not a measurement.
{"formula": "Np2PH2Te", "space_group": "P-3m1", "property": "band gap", "method": {"name": "HSE06, without phonons or spin–orbit coupling", "program": "dft", "known_error": "We have no test on such magnets, and in our tests on four magnetic dioxides of actinides HSE06 missed the measured gap by 0.3 eV on average."}, "notes": ["Whether the gap is direct is judged in the zone of the magnetic cell, which is 4 times as large as the crystal's primitive cell and folds its bands.", "Spin–orbit coupling, which is left out, splits the 5f bands of neptunium, and may change this gap markedly.", "HSE06 with spin–orbit coupling isn't set up here for magnets.", "The remaining notes are on the crystal's structure and ground state.", "A partly filled 5f shell has several states in r²SCAN, and a calculation can end in one that is up to 0.1 eV per atom above the lowest, with another gap and another ranking of the magnetic orders. In our tests, r²SCAN's volumes for metals with moments on uranium, plutonium or americium ran from 6% too small to 15% too large.", "The ground state's moments on neptunium are the spins alone, without the orbital moments that spin–orbit coupling brings. The real moments on neptunium, and their order, may be quite different, and in many such metals they vanish.", "r²SCAN puts the filled 5f levels of neptunium too high and the empty ones too low, so the real gap may be much wider than r²SCAN's.", "The ground state's two gaps alone don't show whether spin–orbit coupling has inverted the bands.", "r²SCAN can choose the wrong magnetic order, or give one to a crystal that really has none."], "caution": "The crystal's structure or ground state is in some doubt; see the notes after the results.", "values": {"band_gap_eV": 0.54, "gap_type": "direct", "least_direct_gap_eV": 0.54, "band_gap_with_spin_orbit_eV": null}, "structure": {"cell": {"a": 3.968, "c": 7.974}, "sites": [["Np", "2d", "1/3", "2/3", 0.2185], ["P", "1a", 0, 0, 0], ["H", "2d", "1/3", "2/3", 0.7656], ["Te", "1b", 0, 0, 0.5]], "relaxed_in": "r²SCAN", "starting_structure": "a calculated one from the Alexandria database"}, "ground_state": {"method": "r²SCAN", "program": "dft", "energy_above_hull_meV_per_atom": 29, "band_gap_eV": 0.08, "band_gap_with_spin_orbit_eV": 0.05, "magnetic_order": "antiferromagnetic", "kind_of_order_is_decided_in_this_method": false}, "notes_on_the_results": {"notes": ["The remaining notes are on the crystal's structure and ground state.", "The magnetic order is undecided, since the states that were compared may fill their orbitals differently.", "An earlier run with moments ended about 16 meV per atom below the ground state that is given, in a state of the electrons that the final runs didn't find again. So the crystal's energy is probably too high by about that, and the differences between its magnetic orders are in doubt.", "In its magnetic order, a distortion strains the crystal by up to 0.5% and shifts atoms by up to 0.02 Å, which is averaged out in the structure that is given."]}, "run_times": {"this_property": ["HSE06 single point with band energies, 3 runs (24 atoms, 24 k-points, bands at 5 k-points, spin-polarised): 23 to 49 min each on 16 vCPUs (Intel Xeon), summing to 1.8 h.", "PBEsol+U single point, 2 runs (24 atoms, 9 k-points, spin-polarised): 43 s to 3.1 min each on 4 vCPUs (Intel Xeon).", "PBEsol+U search for the lowest filling of the orbitals (24 atoms, 9 k-points, spin-polarised, light settings): 1.9 min on 4 vCPUs (Intel Xeon).", "Together these used 29 vCPU-hours."]}}